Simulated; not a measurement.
{"material": "amorphous SiO₂/largely crystalline HfO₂ with an oxide layer of Gd, at 3.6×10¹⁴ cations/cm²", "family": "thinner and thicker dipole layers between amorphous silica and largely crystalline hafnia", "design": {"dopant": "Gd", "codopant": null, "share": 50, "cations": 4}, "added_cations_1e14_per_cm2": {"Gd": 3.63}, "method": "Learned potentials made this structure. NEP89 quenched the two films, and PET-MAD relaxed them, and then, with every mass set to 25 u, melted the middle of the stack at 5000 K, held it at 3200 K for 4.5 ps, cooled it to 1400 K in 9 ps and then to 100 K, and relaxed it. r²SCAN in VASP at 420 eV (PAW, Γ point, dipole correction) then relaxed it for up to 12 steps, towards 0.12 eV/Å. Atoms tagged 0 stayed where the potentials put them, and those tagged 2 moved as one body. A threshold shift is the vacuum step of a blank, which is the same stack with a layer of HfO₂, less this stack's. The learned potential is poor for open 4f shells, so it melted Y in place of Gd, and only the DFT relaxation tells the two apart. There Gd is trivalent, with its 4f electrons held in the core, so their levels are left out of the gap. Our DFT code has no PAW file of Eu, Gd or Yb with 4f in the core, so VASP calculated these cells. The undoped ones are our DFT code's. The blank's layer has as many cations as this one. What HSE06 adds to the blank is taken from a blank with eight. No cell was tested for whether bonds still join the silica to the hafnia.", "check_against_measurements": "At this dose the method failed its check. With La, Al and Y, mean shifts from the blank were 0.165 V off, where predicting no shift gives 0.166, though the three came out in the measured order. From the stack with no layer, which wasn't the check's zero, they were 0.05 V off. The measured values were interpolated or scaled from other doses, and the other elements and quantities are unchecked at this one. Measured with Gd alone, in other stacks: about −0.35 V from a cap of unknown dose, though +0.11 V without the gate's silicon overlayer (Caraveo-Frescas et al., Applied Physics Letters, 2012).", "limits": "There is no silicon channel, gate metal or fixed charge, and the layer was put at the interface by hand. The potentials have no explicit long-range electrostatics. PET-MAD's energies favour large dipoles more than r²SCAN's do, so it probably exaggerates differences between layers. The slab's free faces can set its gap. The melt's height is fixed by an assumed volume for each oxide, which the added thickness mostly repeats.", "note": "This is one small glass. Its step scatters from glass to glass by 0.6 to 1.2 V, depending on the layer, so only the mean of many is a prediction. A state's shares are of its weight inside VASP's PAW spheres, and another division would give other shares.", "zero_of_the_shifts": "The blank only adds HfO₂ to HfO₂, which should shift nothing, yet its vacuum step lies 0.21 ± 0.05 V from that of the stack with no layer, for an unknown cause. So the zero of these shifts is unsure by about that much, and those from the blank were mostly more negative than the measured ones.", "threshold_shift_of_all_cells_V": {"mean": -0.266, "standard_error": 0.08, "cells": 127, "mean_from_the_stack_with_no_layer": -0.051}, "r2SCAN": {"vacuum_step_hafnia_less_silica_eV": -0.885, "slab_gap_eV": 4.215, "highest_filled_state_shares": {"Si": 0.0, "O": 0.92, "Hf": 0.08, "Gd": 0.0}, "lowest_empty_state_shares": {"Si": 0.0, "O": 0.22, "Hf": 0.73, "Gd": 0.05}, "threshold_shift_V": -0.295, "largest_force_left_eV_per_angstrom": 0.082, "dopants": {"Gd": {"effective_coordination_number": 4.48, "oxygen_bond_angstrom": 2.289, "share_of_its_oxygens_on_Si": 0.29, "share_of_its_oxygens_on_Hf": 0.79}}, "Si_O_Si_bridges": 45, "oxygens_on_one_Si": 6, "O_O_bonds": 0}, "structure_from_the_learned_potentials": {"cell_angstrom": [10.5, 10.5, 28.0], "elements": "Si O O O O O O O O O Si Si O Si O O O O O Si O O Si Si Si O O Si O O O O O Si Si Si Si O O O Si O Si O O Si O Si O O O O O O O Si Si O O Si O Si Si O O Si O O O O O Si Hf Hf O Hf Hf O O O Hf O Hf O O O O O O O O O O O Hf Hf O O O O O O O O O O O Hf O O O Hf O Hf Hf O Hf O O Hf O Hf Hf O O Hf O O Hf O O Hf Hf O Hf O O O Hf O Hf O O Hf Gd O O Gd O O Gd O Gd O", "tags": "0100100000001111101000011001101000111101010101101010101100100110000111101112121222122222222111221122211212211212121112121222111221112121111212211111111111", "positions_angstrom": [[1.001, 0.464, 6.339], [0.78, 9.186, 9.94], [0.733, 9.462, 5.712], [10.414, 1.648, 5.998], [2.594, 8.562, 11.707], [9.079, 9.995, 8.676], [3.467, 5.588, 7.551], [7.79, 6.24, 5.351], [2.524, 7.428, 5.726], [0.857, 7.606, 7.664], [3.625, 1.691, 6.803], [9.263, 5.832, 5.934], [5.433, 2.866, 13.924], [3.99, 9.392, 11.675], [8.148, 0.542, 12.576], [6.499, 4.417, 11.913], [7.26, 6.81, 11.738], [1.061, 4.887, 7.9], [0.789, 10.412, 12.267], [0.24, 6.236, 8.294], [2.949, 3.075, 7.289], [9.174, 3.035, 8.03], [0.988, 7.881, 6.061], [7.692, 5.309, 11.289], [3.444, 2.94, 10.814], [4.939, 6.402, 5.403], [7.831, 2.153, 5.973], [0.743, 1.393, 11.54], [0.218, 6.222, 9.917], [4.55, 7.909, 7.483], [4.643, 1.986, 10.201], [6.599, 3.22, 8.03], [0.977, 0.293, 7.945], [2.572, 4.368, 8.164], [8.522, 2.092, 12.104], [0.063, 10.385, 9.16], [0.082, 6.216, 11.544], [7.339, 9.065, 10.527], [10.41, 6.859, 5.341], [5.202, 8.358, 12.089], [3.802, 6.824, 6.518], [8.056, 2.489, 10.514], [9.294, 2.764, 6.407], [7.836, 4.877, 9.718], [5.089, 1.95, 6.135], [6.331, 7.9, 11.039], [2.895, 3.994, 9.7], [7.906, 3.385, 9.008], [2.2, 2.062, 11.39], [3.947, 0.714, 8.036], [4.016, 0.104, 12.687], [9.305, 6.053, 7.558], [0.064, 1.185, 10.093], [6.349, 5.993, 7.513], [1.047, 5.617, 12.652], [5.275, 4.214, 12.95], [7.565, 9.588, 9.007], [6.233, 4.165, 5.576], [10.49, 7.825, 11.943], [6.339, 5.727, 5.906], [6.504, 0.295, 8.781], [4.938, 0.621, 9.304], [1.041, 8.974, 11.517], [2.498, 0.951, 5.891], [7.126, 8.416, 7.988], [6.422, 2.822, 6.444], [9.533, 4.225, 5.681], [9.2, 5.35, 11.927], [5.621, 7.165, 9.783], [3.968, 3.847, 12.058], [4.412, 9.857, 10.167], [5.906, 7.376, 8.218], [1.988, 3.134, 18.462], [6.936, 10.417, 17.25], [10.078, 0.28, 15.397], [8.862, 7.073, 22.23], [7.219, 3.445, 15.168], [1.858, 8.328, 20.646], [3.717, 9.678, 19.001], [1.861, 0.353, 20.84], [3.611, 9.74, 21.13], [5.361, 8.328, 20.648], [8.981, 3.991, 18.402], [0.114, 5.924, 22.654], [3.611, 3.117, 22.601], [8.861, 5.601, 20.844], [0.111, 8.363, 22.602], [5.359, 3.077, 20.644], [7.107, 3.116, 22.6], [7.11, 8.366, 22.605], [3.612, 0.677, 22.654], [7.064, 4.214, 19.038], [3.68, 4.286, 19.088], [7.013, 9.257, 19.014], [3.611, 4.488, 21.129], [0.111, 9.738, 21.132], [4.196, 1.174, 15.627], [3.663, 1.881, 18.418], [0.112, 3.115, 22.599], [7.11, 0.676, 22.659], [1.861, 3.078, 20.644], [6.516, 7.257, 17.402], [1.97, 1.933, 16.635], [3.612, 5.926, 22.657], [2.229, 4.538, 17.009], [8.86, 8.328, 20.648], [5.363, 0.352, 20.84], [8.558, 9.972, 14.272], [5.146, 5.374, 14.076], [5.36, 5.602, 20.841], [8.833, 5.864, 17.81], [7.11, 9.738, 21.134], [6.805, 9.001, 14.492], [1.862, 7.073, 22.228], [3.345, 0.226, 17.23], [7.344, 0.908, 15.436], [0.003, 2.116, 16.122], [8.86, 0.352, 20.845], [3.383, 7.041, 18.101], [5.362, 1.823, 22.228], [5.138, 9.566, 16.923], [8.861, 1.824, 22.229], [5.36, 7.073, 22.23], [7.109, 5.927, 22.654], [1.86, 9.603, 16.627], [4.968, 8.144, 18.521], [8.631, 3.127, 16.581], [0.112, 0.676, 22.655], [1.862, 1.825, 22.228], [0.902, 6.792, 16.054], [0.043, 7.883, 18.235], [0.137, 8.734, 16.307], [7.11, 4.489, 21.129], [0.431, 3.589, 14.954], [0.112, 4.489, 21.129], [6.543, 1.499, 18.243], [10.486, 2.444, 18.151], [0.422, 4.76, 18.994], [8.466, 7.703, 18.447], [1.864, 5.603, 20.838], [5.375, 3.117, 18.535], [3.607, 8.367, 22.6], [8.86, 3.078, 20.646], [1.573, 6.294, 17.89], [5.497, 0.509, 14.106], [5.536, 3.668, 16.53], [8.021, 2.946, 13.402], [6.51, 6.902, 15.186], [10.15, 2.301, 12.278], [7.939, 5.305, 14.935], [10.298, 5.556, 14.453], [9.575, 8.252, 14.604], [3.576, 3.273, 15.534], [8.665, 9.184, 17.034]]}, "structure_after_r2SCAN": {"cell_angstrom": [10.5, 10.5, 28.0], "elements": "Si O O O O O O O O O Si Si O Si O O O O O Si O O Si Si Si O O Si O O O O O Si Si Si Si O O O Si O Si O O Si O Si O O O O O O O Si Si O O Si O Si Si O O Si O O O O O Si Hf Hf O Hf Hf O O O Hf O Hf O O O O O O O O O O O Hf Hf O O O O O O O O O O O Hf O O O Hf O Hf Hf O Hf O O Hf O Hf Hf O O Hf O O Hf O O Hf Hf O Hf O O O Hf O Hf O O Hf Gd O O Gd O O Gd O Gd O", "tags": "0100100000001111101000011001101000111101010101101010101100100110000111101112121222122222222111221122211212211212121112121222111221112121111212211111111111", "positions_angstrom": [[1.001, 0.464, 6.339], [0.82, 9.185, 9.922], [0.733, 9.462, 5.712], [10.414, 1.648, 5.998], [2.627, 8.564, 11.711], [9.079, 9.995, 8.676], [3.467, 5.588, 7.551], [7.79, 6.24, 5.351], [2.524, 7.428, 5.726], [0.857, 7.606, 7.664], [3.625, 1.691, 6.803], [9.263, 5.832, 5.934], [5.674, 2.927, 13.761], [4.016, 9.405, 11.694], [8.258, 0.603, 12.482], [6.499, 4.469, 11.74], [7.315, 6.828, 11.738], [1.061, 4.887, 7.9], [0.804, 10.402, 12.245], [0.24, 6.236, 8.294], [2.949, 3.075, 7.289], [9.174, 3.035, 8.03], [0.988, 7.881, 6.061], [7.752, 5.338, 11.229], [3.488, 2.924, 10.778], [4.939, 6.402, 5.403], [7.831, 2.153, 5.973], [0.803, 1.376, 11.493], [0.249, 6.241, 9.895], [4.55, 7.909, 7.483], [4.705, 1.996, 10.168], [6.599, 3.22, 8.03], [0.977, 0.293, 7.945], [2.572, 4.368, 8.164], [8.637, 2.141, 12.007], [0.068, 10.365, 9.152], [0.116, 6.221, 11.511], [7.349, 9.08, 10.532], [10.41, 6.859, 5.341], [5.248, 8.383, 12.117], [3.802, 6.824, 6.518], [8.089, 2.498, 10.456], [9.294, 2.764, 6.407], [7.895, 4.898, 9.662], [5.089, 1.95, 6.135], [6.358, 7.904, 11.05], [2.922, 3.997, 9.693], [7.906, 3.385, 9.008], [2.274, 1.976, 11.284], [3.947, 0.714, 8.036], [4.059, 0.127, 12.69], [9.305, 6.053, 7.558], [0.05, 1.16, 10.085], [6.349, 5.993, 7.513], [1.133, 5.639, 12.573], [5.348, 4.251, 12.834], [7.565, 9.588, 9.007], [6.233, 4.165, 5.576], [10.504, 7.826, 11.892], [6.339, 5.727, 5.906], [6.504, 0.295, 8.781], [4.946, 0.615, 9.295], [1.075, 8.96, 11.498], [2.498, 0.951, 5.891], [7.126, 8.416, 7.988], [6.422, 2.822, 6.444], [9.533, 4.225, 5.681], [9.25, 5.354, 11.866], [5.642, 7.175, 9.793], [3.992, 3.79, 12.051], [4.431, 9.859, 10.176], [5.906, 7.376, 8.218], [2.356, 3.28, 18.232], [7.283, 10.556, 17.031], [10.422, 0.401, 15.195], [9.254, 7.235, 21.95], [7.455, 3.472, 15.039], [2.25, 8.489, 20.366], [4.105, 9.836, 18.754], [2.253, 0.514, 20.561], [4.003, 9.901, 20.85], [5.752, 8.489, 20.368], [9.363, 4.18, 18.126], [0.506, 6.085, 22.374], [4.002, 3.278, 22.321], [9.253, 5.762, 20.564], [0.503, 8.525, 22.323], [5.751, 3.238, 20.364], [7.499, 3.277, 22.32], [7.502, 8.527, 22.325], [4.004, 0.838, 22.374], [7.456, 4.374, 18.757], [4.051, 4.453, 18.823], [7.405, 9.415, 18.758], [4.003, 4.65, 20.85], [0.503, 9.9, 20.852], [4.533, 1.303, 15.424], [4.042, 2.06, 18.164], [0.503, 3.277, 22.319], [7.502, 0.838, 22.379], [2.253, 3.24, 20.365], [6.879, 7.395, 17.21], [2.292, 2.022, 16.479], [4.003, 6.087, 22.377], [2.565, 4.694, 16.799], [9.252, 8.489, 20.368], [5.755, 0.514, 20.56], [8.872, 10.033, 14.148], [5.115, 5.416, 13.927], [5.752, 5.764, 20.561], [9.251, 6.037, 17.448], [7.502, 9.9, 20.854], [7.127, 9.076, 14.35], [2.254, 7.234, 21.948], [3.71, 0.384, 17.003], [7.68, 1.047, 15.249], [0.351, 2.224, 15.923], [9.252, 0.513, 20.565], [3.776, 7.206, 17.814], [5.753, 1.985, 21.948], [5.502, 9.709, 16.691], [9.252, 1.985, 21.95], [5.752, 7.235, 21.95], [7.501, 6.088, 22.374], [2.244, 9.75, 16.383], [5.344, 8.298, 18.281], [9.036, 3.311, 16.303], [0.503, 0.838, 22.375], [2.254, 1.987, 21.948], [1.302, 6.946, 15.861], [0.403, 8.06, 17.998], [0.528, 8.882, 16.087], [7.501, 4.651, 20.849], [0.923, 3.669, 14.788], [0.504, 4.65, 20.849], [6.904, 1.675, 17.959], [10.838, 2.631, 17.925], [0.786, 4.937, 18.746], [8.844, 7.862, 18.169], [2.255, 5.765, 20.558], [5.734, 3.285, 18.278], [3.999, 8.528, 22.32], [9.252, 3.239, 20.366], [1.964, 6.449, 17.671], [5.797, 0.55, 13.869], [5.822, 3.828, 16.298], [8.158, 3.07, 13.23], [6.618, 6.947, 14.999], [10.264, 2.35, 12.212], [8.052, 5.365, 14.744], [10.522, 5.631, 14.468], [9.936, 8.357, 14.448], [3.764, 3.415, 15.259], [9.016, 9.335, 16.764]]}, "run_times": ["melt and quench of 2 cells with the learned potential PET-MAD, 64 runs (154 atoms): 1,945 to 4,539 s each on 4 vCPUs (AMD EPYC, Intel Xeon).", "r²SCAN relaxation in VASP, 128 runs (154 atoms): 628 to 22,147 s each on 16 vCPUs (AMD EPYC, Intel Xeon).", "HSE06 single point in VASP, 4 runs (154 atoms): 990 to 1,889 s each on 16 vCPUs (AMD EPYC)."]}